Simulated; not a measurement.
{"formula": "TiPd12Bi3", "space_group": "P4/mmm", "property": "Bader charges", "method": {"name": "r²SCAN, with Bader's analysis of the density", "program": "our DFT code", "known_error": "In our tests on over 100 crystals, our DFT code's and VASP's mean charges of an element differed by 0.01 e in the median, and by about 0.3 e at most, in perchlorates, where our DFT code's match a calculation with all the electrons."}, "notes": ["Sites are numbered by element in the order of the structure's list, and are given only where an element's atoms differ by 0.05 e or more.", "A Bader charge is not an oxidation state: in a salt it's usually smaller, and in an alloy it also counts how the atoms share the space.", "Our own script averages the atoms' charges, and gives any maximum of the density on a bond between two like atoms of a non-metal or metalloid to those atoms.", "Electrons between the atoms, as in an electride, count as an atom's unless the density has a maximum there.", "The values leave out spin–orbit coupling."], "structure": {"cell": {"a": 4.043, "c": 16.277}, "sites": [["Ti", "1a", 0, 0, 0], ["Pd", "1c", 0.5, 0.5, 0], ["Pd", "1d", 0.5, 0.5, 0.5], ["Pd", "2h", 0.5, 0.5, 0.2424], ["Pd", "4i", 0, 0.5, 0.1121], ["Pd", "4i", 0, 0.5, 0.3714], ["Bi", "1b", 0, 0, 0.5], ["Bi", "2g", 0, 0, 0.2439]], "relaxed_in": "r²SCAN", "starting_structure": "a calculated one from the Alexandria database"}, "values": {"mean_charges_e": {"Ti": 1.59, "Pd": -0.29, "Bi": 0.63}, "charges_of_unlike_sites_e": {"Pd1": -0.4, "Pd2": -0.23, "Pd3": -0.24, "Pd4": -0.38, "Pd5": -0.21}, "mean_basin_volumes_Å3": {"Ti": 9.7, "Pd": 16.6, "Bi": 18.9}}, "ground_state": {"method": "r²SCAN", "program": "our DFT code", "energy_above_hull_meV_per_atom": 30, "magnetic_order": "none"}, "run_times": {"this_property": ["Our DFT code, r²SCAN single point with Bader charges (16 atoms, 864 k-points): 35 s on 16 vCPUs (Intel Xeon)."]}}